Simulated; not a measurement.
{"formula": "NaCr5Se8", "space_group": "C2/m", "property": "magnetic ordering temperature, exchange couplings and magnons", "method": {"name": "r²SCAN fit to collinear orders' energies, with a classical Monte Carlo", "program": "The DFT code and UppASD 6.0.2", "known_error": "On insulators in our tests, it came within a quarter of the measured ordering temperature for 8 of 17, and was mostly too high."}, "notes": ["The couplings are from the energies of collinear orders, with the relaxed crystal held. 40 runs were made, in cells of up to 42 atoms. The k-meshes have 75 to 192 points.", "The Curie–Weiss temperature is much rougher than an ordering temperature, and can have the wrong sign where couplings compete.", "A coupling's neighbours are the number of such pairs that an atom of its first site has, on average.", "With the same couplings, quantum spins S would have mean-field and Curie–Weiss temperatures (S + 1)/S times as large as these classical ones.", "For Cr, Mn, Fe and Ni, r²SCAN's couplings are about 1.2 to 2.2 times too strong (judging by Alaei et al., arXiv:2504.15764). Classical spins order too low, which partly hides that in the temperature.", "An element's sites are numbered as they come in the structure.", "The remaining notes are on the crystal's structure and ground state.", "r²SCAN can choose the wrong magnetic order, or give one to a crystal that really has none."], "caution": "The crystal's structure or ground state is in some doubt; see the notes after the results.", "structure": {"cell": {"a": 19.059, "b": 3.664, "c": 8.987, "beta": 106.44}, "sites": [["Na", "2a", 0, 0, 0], ["Cr", "2d", 0, 0.5, 0.5], ["Cr", "4i", 0.1561, 0, 0.4664], ["Cr", "4i", 0.2044, 0, 0.8338], ["Se", "4i", 0.0774, 0, 0.6475], ["Se", "4i", 0.2629, 0, 0.3469], ["Se", "4i", 0.3303, 0, 0.0119], ["Se", "4i", 0.4211, 0, 0.6892]], "relaxed_in": "r²SCAN", "starting_structure": "a calculated one from the Materials Project"}, "values": {"curie_temperature_K": 148, "mean_field_temperature_K": 243, "curie_weiss_temperature_K": 223, "model_keeps_the_order": true, "magnon_bandwidth_meV": 70, "spin_wave_stiffness_meV_Å2": 65, "exchange_stiffness_pJ_per_m": 1.3, "mean_spins_with_what_they_induce_μB": {"Cr1": 3.0, "Cr2": 3.0, "Cr3": 3.0}, "chief_couplings": [{"pair": "Cr2–Cr3", "distance_Å": 3.17, "neighbours": 1, "J_meV": 3.8}, {"pair": "Cr2–Cr3", "distance_Å": 4.67, "neighbours": 2, "J_meV": 3.7}, {"pair": "Cr2–Cr3", "distance_Å": 6.01, "neighbours": 1, "J_meV": 1.9}, {"pair": "Cr2–Cr3", "distance_Å": 6.63, "neighbours": 1, "J_meV": 2.4}, {"pair": "Cr3–Cr3", "distance_Å": 3.52, "neighbours": 2, "J_meV": 13.2}, {"pair": "Cr3–Cr3", "distance_Å": 3.66, "neighbours": 2, "J_meV": 14.0}, {"pair": "Cr1–Cr2", "distance_Å": 3.58, "neighbours": 4, "J_meV": 8.2}, {"pair": "Cr1–Cr2", "distance_Å": 6.48, "neighbours": 2, "J_meV": 0.16}, {"pair": "Cr1–Cr2", "distance_Å": 7.44, "neighbours": 4, "J_meV": -0.7}, {"pair": "Cr1–Cr1", "distance_Å": 3.66, "neighbours": 2, "J_meV": 6.5}, {"pair": "Cr2–Cr2", "distance_Å": 3.66, "neighbours": 2, "J_meV": 7.2}, {"pair": "Cr2–Cr2", "distance_Å": 3.91, "neighbours": 2, "J_meV": 5.4}, {"pair": "Cr2–Cr2", "distance_Å": 6.15, "neighbours": 1, "J_meV": 0.44}, {"pair": "Cr2–Cr2", "distance_Å": 7.16, "neighbours": 2, "J_meV": -4.5}, {"pair": "Cr1–Cr3", "distance_Å": 4.57, "neighbours": 4, "J_meV": 2.2}, {"pair": "Cr1–Cr3", "distance_Å": 6.91, "neighbours": 4, "J_meV": -0.8}]}, "ground_state": {"method": "r²SCAN", "program": "dft", "energy_above_hull_meV_per_atom": 15, "magnetic_order": "ferromagnetic"}, "notes_on_the_results": {"notes": ["They are fitted to E = −Σ J e·e over pairs of unit vectors, so a positive J favours parallel spins. There are 29 couplings, out to 7.4 Å, which take in those of longer bonds. Of the couplings, 13 are too small to tell from none, and taken as none. The fit misses the energies by 0.34 meV per spin, where those energies span 42 meV per spin.", "All of one atom's couplings add up to: Cr1 +48.9, Cr2 +47.2, Cr3 +72.7 meV.", "In the model this order is stable against every small turn, so no spiral, canting or other order lies lower.", "The magnons are from linear spin-wave theory without anisotropy. Their stiffness is the geometric mean of three principal values that run from 42 to 94 meV Å².", "The remaining notes are on the crystal's structure and ground state.", "Without a U, the gap in r²SCAN of a compound with moments on an open d shell can be several times too narrow."]}, "run_times": {"this_property": ["r²SCAN single point, 22 runs (spin-polarised): from 62 s (28 atoms, 96 k-points) to 12 min (42 atoms, 75 k-points) on 16 vCPUs (Intel Xeon), summing to 84 min.", "r²SCAN single point, 18 runs (spin-polarised): from 81 s (14 atoms, 192 k-points) to 14 min (28 atoms, 96 k-points) on 4 vCPUs (Intel Xeon), summing to 89 min.", "UppASD, classical Heisenberg Monte Carlo temperature scan with the model's ground state and spin waves (5 spins and 40 couplings per cell, supercells of some thousands of spins): 45 s on 16 vCPUs (AMD EPYC).", "Together these used 29 vCPU-hours."]}}